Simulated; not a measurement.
{"formula": "Ga4AlSb5", "space_group": "R3m", "property": "point defect", "of": {"defect": "Si on Ga's site", "site": ["Ga", "3a", 0, 0, 0.6002]}, "method": {"name": "HSE06 supercell at one k-point, with the atoms held where r²SCAN+rVV10 left them after a search in PBEsol, and corrected for its size", "program": "VASP 6.6.1, with our DFT code for the band gap and the permittivities, and pydefect 0.10.1 for the correction", "known_error": "Twenty donors' levels were 0.13 eV from measured ones on average, but the eight deeper than 0.1 eV were 0.3 off and the worst 1.2."}, "notes": ["Charges from +1 to −1 were calculated, in a supercell of 70 atoms whose images lie 11.4 Å apart. There, at one mean-value k-point, away from Γ, VASP relaxed 13 defect structures with PBEsol, and then, with r²SCAN+rVV10, the best at each charge that the defect held. A relaxation stops, often at its first step in the second functional, once it is predicted to gain under 4 meV more in the first or 8 meV in the second, and that gain is counted. One that runs out of steps may have up to 50 meV left. The size correction (after Kumagai and Oba) uses a static permittivity of 15.0 to 15.2 by axis. Of three sites it is on the one that is lowest at a charge of +1, by 0.00 and 0.02 eV in PBEsol. Its other charges were started only there, and on another site its levels may differ. Of the four sites that Ga has, only three were calculated.", "Only the nearest neighbours are listed, so longer bonds may be left out.", "A shallow level's depth isn't the hybrid's own, since the model takes its mass and permittivity from the study in r²SCAN.", "The remaining notes are on the crystal's structure and ground state.", "Without spin–orbit coupling, a narrow gap in r²SCAN+rVV10 of a compound of Sb, Te, Hg or Tl can be too wide as well as too narrow.", "With spin–orbit coupling a gap in r²SCAN+rVV10 is usually too narrow, so it needn't be nearer the real one than the gap without."], "caution": "Some of these results are doubtful; see the notes after them.", "values": {"host_band_gap_eV": 0.96, "stable_charges": [1, 0], "transition_levels": [{"charges": "+1/0", "above_valence_band_eV": 0.96, "below_conduction_band_eV": 0.0, "kind": "shallow donor"}]}, "structure": {"cell": {"a": 4.325, "c": 52.961}, "sites": [["Ga", "3a", 0, 0, 0], ["Ga", "3a", 0, 0, 0.2004], ["Ga", "3a", 0, 0, 0.3998], ["Ga", "3a", 0, 0, 0.6002], ["Al", "3a", 0, 0, 0.8], ["Sb", "3a", 0, 0, 0.0499], ["Sb", "3a", 0, 0, 0.2503], ["Sb", "3a", 0, 0, 0.4498], ["Sb", "3a", 0, 0, 0.6501], ["Sb", "3a", 0, 0, 0.8504]], "relaxed_in": "r²SCAN+rVV10", "starting_structure": "a guess, made by putting other elements into another crystal's structure, and relaxing or resizing it with learned potentials"}, "ground_state": {"method": "r²SCAN+rVV10", "program": "our DFT code", "energy_above_hull_meV_per_atom": 1, "magnetic_order": "none"}, "notes_on_the_results": {"notes": ["VASP then ran HSE06 on three of the defect's structures and on the perfect cell, with the atoms held. Those are the states that were stable in r²SCAN or might become so, and the hybrid hasn't tested any other charge. The valence-band top is the perfect cell's highest level, moved by r²SCAN's step from its k-point to the true top, and the gap of 1.0 eV is HSE06's by our DFT code. These values leave out spin–orbit coupling, which narrows the ground state's gap by 0.21 eV.", "As the Fermi level rises through the gap, the defect's charge goes from +1 to 0. (+1/0) is shallow: no deeper state of its electron was found, and a hydrogen-like model with a calculated band mass of 0.078 free-electron masses binds it by under 0.01 eV. No negative state was found to be stable in the gap (though the crossing (+1/−1) lies only 0.36 eV inside the conduction band).", "Counting from the valence-band top, the study from r²SCAN+rVV10's energies, in the same gap, has (+1/0) shallow, under 0.01 eV from the conduction-band bottom by a hydrogen-like model.", "At a charge of +1, it has 4 Sb at 2.61 to 2.64 Å, where Ga had 4 Sb at 2.65 Å.", "In HSE06 some of the charge is in a band at a charge of 0, so that state is left out.", "At a charge of −1 the extra electrons spread widely from each of the search's usual starting structures that settled in PBEsol, whose conduction band lies too low. So four distorted starting structures were relaxed again at a k-point where that band lies 0.47 eV higher. The lowest structure that kept those electrons localised was relaxed in r²SCAN+rVV10 at the usual k-point, and kept them there too.", "These further numbers aren't settled. A state at a charge of 0 isn't counted, since some of the charge is in a band. If it is counted, then by HSE06's own states, at +1, 0 and −1, (+1/0) lies 0.12 eV inside the conduction band. The energy of so spread an electron depends on the cell. At its one k-point, the perfect crystal's lowest empty level lies 0.37 eV above the conduction-band bottom, and the electron gains up to 0.07 eV by exchange with itself."]}, "run_times": {"this_property": ["Our DFT code, r²SCAN single point, 2 runs (10 atoms): 9 s (49 k-points) and 15 s (169 k-points) on 4 vCPUs (AMD EPYC).", "Our DFT code, r²SCAN single point with band energies, 3 runs (10 atoms, 100 k-points): from 14 s (bands at 7 k-points) to 27 s (bands at 55 k-points) on 4 vCPUs (AMD EPYC), summing to 57 s.", "Our DFT code, HSE06 single point with band energies (10 atoms, 64 k-points, bands at 2 k-points): 2.0 min on 16 vCPUs (AMD EPYC).", "Our DFT code, r²SCAN DFPT Γ-point phonons, permittivity and Born charges with their ground state (10 atoms, 169 k-points, further k-points of its own for the field's response): 4.4 min on 16 vCPUs (AMD EPYC).", "pydefect, finite-size charge corrections, 15 runs: 2 to 3 s each on 4 vCPUs (AMD EPYC), summing to 32 s.", "Its runs, timed or not, include those on the perfect crystal, and the semilocal search for the defect's structures."]}}